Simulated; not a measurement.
{"formula": "Ca3Al3TaSi2O14", "space_group": "P321", "property": "Pockels effect", "method": {"name": "r²SCAN perturbation theory for χ⁽²⁾, the Raman tensors, the Born charges and the vibrations at Γ, in a clamped cell at 0 K and at low optical frequency", "program": "The DFT code, with our own scripts for combining those by Veithen, Gonze and Ghosez's formula", "known_error": "In our tests on ten bulk crystals with gaps over 1.5 eV in r²SCAN, a main entry was typically 16% from the measured one and 0.6 to 1.3 times it, but three or four times off against films of AlN and GaN, and other entries were rougher."}, "notes": ["r is in Voigt's notation, with x along a and z along c. Symmetry gives the entries that aren't listed, and all change sign in the inverted crystal.", "Each largest value is over all polarisations of the light and directions of the field. The field's sense, which isn't given, is the one that makes r positive, and its parts' signs follow that.", "A field E changes the refractive index n by −n³rE/2.", "A direction in square brackets is a lattice vector's.", "The values leave out spin–orbit coupling.", "The remaining notes are on the crystal's structure and ground state.", "In a wide-gap oxide of Ti, V, Nb, Ta, Mo or W, the gap in r²SCAN is typically 0 to 15% below the measured edge of absorption, by our tests."], "structure": {"cell": {"a": 8.019, "c": 4.909}, "sites": [["Ca", "3e", 0.4231, 0, 0], ["Al", "3f", 0.7428, 0, 0.5], ["Ta", "1a", 0, 0, 0], ["Si", "2d", "1/3", "2/3", 0.4559], ["O", "2d", "1/3", "2/3", 0.7814], ["O", "6g", 0.0917, 0.2269, 0.7586], ["O", "6g", 0.1551, 0.6834, 0.3198]], "relaxed_in": "r²SCAN", "starting_structure": "a calculated one from the Materials Cloud three-dimensional crystals database, as copied in the data set Massive Atomic Diversity"}, "values": {"largest_r_pm_per_V": 0.96, "largest_n3r_pm_per_V": 5.1, "largest_n3r_over_the_permittivity_along_the_field_pm_per_V": 0.37, "of_the_largest_r": {"light_polarised": "at θ = 86° from z and φ = −30° from x", "field": "along [110]", "electrons_part_pm_per_V": 0.35, "ions_part_pm_per_V": 0.61, "clamped_permittivity_along_the_field": 13.8, "vibrations_that_give_most": [{"frequency_cm-1": 101, "part_pm_per_V": 0.57, "kinetic_energy": "78% on Ca and 12% on Ta"}, {"frequency_cm-1": 157, "part_pm_per_V": -0.37, "kinetic_energy": "47% on Ca and 36% on O"}]}, "r_pm_per_V": {"r11": 0.96, "r41": -0.06}, "electrons_parts_pm_per_V": {"r11": 0.35, "r41": 0.0}, "ions_parts_pm_per_V": {"r11": 0.6, "r41": -0.06}, "refractive_indices_for_light_polarised": {"across c": 1.744, "along c": 1.782}}, "ground_state": {"method": "r²SCAN", "program": "dft", "energy_above_hull_meV_per_atom": 13, "magnetic_order": "none"}, "notes_on_the_results": {"notes": ["The electrons' response keeps r²SCAN's own gap, which is about 5.3 eV on its k-mesh, though a mesh can miss the band edges. The cell is clamped, as above its acoustic resonances, so the part that a piezoelectric strain adds is left out.", "The product n³r is largest for about the same light and field as r.", "The ratio of n³r to the clamped permittivity along the field is largest for about the same light and field as r."]}, "run_times": {"this_property": ["r²SCAN DFPT Raman tensors and χ⁽²⁾ with their ground state (23 atoms, 16 k-points, 36-point k-mesh for the density and further k-points of its own for the field's response): 75 s on 16 vCPUs (AMD EPYC).", "r²SCAN DFPT Γ-point phonons, permittivity and Born charges with their ground state (23 atoms, 36 k-points, further k-points of its own for the field's response): 43 s on 16 vCPUs (AMD EPYC).", "Together these used 31 vCPU-minutes."]}}